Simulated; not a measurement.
{"film": "amorphous In₂O₃", "defect": "an oxygen vacancy", "series": "Oxygen vacancies in amorphous In₂O₃, from site to site", "method": "Plane-wave PAW DFT in our DFT code, at the one k-point (¼, ¼, ¼) and at the film's own fixed lattice. r²SCAN found the structures, with the middle of a smooth cutoff at 330 eV in the searches and then at 540 eV. HSE06, DD-PBE0 and HISS are single points at those structures, at 510 eV. DD-PBE0 has 1/ε∞ = 0.243 of exact exchange, by the film's calculated ε∞, and HISS is a double range-separated hybrid. An even number of electrons was relaxed without spin, and then tested for a lower magnetic state in r²SCAN, but in the hybrids only at saddles with a narrow gap. \"HSE06, relaxed\" is no single point, but has each structure converged again in HSE06. At each charge DFT relaxed starting structures about the site, and for a full shell that stayed there a learned potential proposed more. The lowest form at the site was taken, which needn't be the lowest in the cell. Where hops were searched, it then settled, step by step, into any lower minimum that it reaches with its electrons kept, either over less than 0.2 eV or, if that minimum is no hop away, by a way no higher than its lowest hop. Values are for the settled form unless they say otherwise. A vacancy lies at that O site of the perfect film which is left over when all O are matched to those by the least movement, so it can move while trapped electrons stay on some of the same metals. An ionised one often settles at another site, and its main level then includes that move. Annealing, which wasn't done, would let an ionised one find lower sites and the glass close up further about it, and so raise its levels. A formation energy has the Fermi level at the conduction edge, counts O from ½O₂ and H from ½H₂ at rest, and has Kumagai and Oba's correction for a charge's images. A level (q/q′) is the Fermi level at which those charges tie. Levels are counted from the same method's conduction edge in the perfect cell, with its atoms at rest, so a negative one is in the gap and a positive one in the band. That edge is at Γ, from a 2×2×2 mesh. Electrons that spread over more than a quarter of the atoms are the band's, and give no value. Atoms' shares and charges, lengths and harmonic wavenumbers are r²SCAN's. A free energy adds the ideal gas and three modes for each atom that comes or goes, and no other change in the film's vibrations or edges. To see whether the glass itself had relaxed, each full shell's form was undone, with any missing O put back in the best of up to 25 holes. A form one hop away wasn't, and may include such a gain. It's the end of one of the lowest few hops, and others may end lower. In, Ga and Zn count as bonded to O within 2.65, 2.35 and 2.5 Å, and to H within 2.45, 2.2 and 2.25. A bond to O is broken or made if it passes that by 0.15 Å on both sides. Coordinates are in Å from the O, the vacant site, the H or the middle of two H.", "film's_making": "The film is modelled by 7 cubic, periodic and stoichiometric cells of 180 atoms, with no surface and no hydrogen of their own. A learned potential cooled each from a melt, at 30 K/ps from 1,900 to 700 K, at no pressure. Most compositions were cooled more slowly, but those like this one then tend to crystallise. 5 more of this film's cells were dropped for beginning to crystallise. r²SCAN relaxed the cells to zero pressure, though a cube keeps a shear stress of about 1 GPa, and aged them: it put a vacancy (neutral, and +2) or a proton at each O, or a hydride beside each metal atom, relaxed, undid that and relaxed again, and kept any form that was over 0.04 eV lower with no O–O or metal–metal bond. A wider search can still find lower ones. A sputtered or ALD film isn't made so, and its structure may differ.", "known_errors": "At 34 sites r²SCAN's search was repeated with twice the effort and another seed. Of their 60 forms, 49 kept their energy within 0.05 eV. Seven came out lower, by up to 0.4 eV (about 30% of r²SCAN's gap), and four higher, by up to 0.75. Forms in five compositions were relaxed again in cells eight times as large, in r²SCAN at the lower cutoff and with no new search. Some bare vacancies then gave their electrons to the band, and fell by 0.4 to 1.5 eV (30% of r²SCAN's gap or more), so the small cell can hold forms that a film wouldn't. They were all three neutral ones whose filled level lay within 0.3 eV of the conduction edge, three of 13 from there to 0.7, and seven of nine at +1 within 0.6, but none of 13 deeper forms. With electrons kept at the defect, 39 levels moved by 0.05 eV (root mean square; 4% of that gap), and 81 formation energies by 0.06, but 20 others, in which more than five atoms move over 0.5 Å, by 0.18 (15%). At the same structures, 16 r²SCAN levels differed in VASP by 0.04 eV, and 40 formation energies by 0.07 (root mean squares; 3 and 5% of the gap). From each method's conduction edge, 29 levels lay on average 0.57 eV higher in r²SCAN than in the RPA with G₀W₀'s edge, and 0.40 higher in HSE06 (19 and 14% of G₀W₀'s gap). DD-PBE0's and HISS's differed from the RPA's by 2 and 5% of it (root mean squares), though their gaps are 17% wider. Where the ionised vacancy barely stays at its site, how far it settles depends on the search. ", "lab_check": "We found no measured thermodynamic level or formation energy of this defect in an amorphous film, so those and their trends with composition are unchecked. In crystalline ZnO, each method makes the vacancy deep, with no stable +1 charge, as is observed. Its filled level's depth there was 32% (1.0 eV) less than its absorption peak's energy in HSE06, which misses our bar of 0.8 eV, and 9 to 11% less in DD-PBE0 and HISS. With no bar set, 53 neutral vacancies' filled levels in amorphous InGaZnO₄ were compared with the mean optical depths of states in two sorts of transistor, which were put down to vacancies only by comparison with DFT. On average HSE06's were 17 and 31% too shallow, DD-PBE0's 36 and 13% too deep, and HISS's within 15%. HSE06's gap of amorphous InGaZnO₄ is 21% under measured ones, and DD-PBE0's and HISS's are 8 to 9% over.", "cell": {"atoms": "In72 O108", "side_Å": 13.59, "film's_density_g/cm³": 6.77}, "site": "cell 7, site 91 (In4), an O that was chosen at random, apart from its cell's others", "that_O_in_the_perfect_film": {"its_metals_(and_how_many_O_each_has)": "In at 2.12 Å (6 O), In at 2.12 Å (6 O), In at 2.18 Å (6 O), In at 2.25 Å (5 O)", "Bader_charge_e": -1.29, "electron's_potential_energy_over_the_mean_at_O_eV": -0.42, "atoms_within_3.5_Å_xyz": "O 0.00 0.00 0.00; In 0.93 -0.37 1.86; In 0.65 1.27 -1.57; In -0.05 -1.99 -0.88; In -2.15 0.12 0.67; O -1.07 0.60 2.47; O -2.24 -1.32 -0.94; O 0.67 -2.45 1.10; O -0.08 -0.78 -2.73; O -1.44 1.76 -2.04; O 0.80 3.05 -0.50; O 1.35 1.72 2.46; O -2.38 -1.53 1.95; O 2.76 0.94 -1.89; O 2.12 -2.43 -1.34"}, "cell's_gap_eV": {"r²SCAN": 1.05, "HSE06": 2.04, "DD-PBE0": 2.67, "HISS": 3.0, "HSE06, relaxed": 2.14}, "calculated_static_permittivity_in_the_correction": 15.9, "charges": [{"charge": "+2", "starting_structures": "28, of which 6 went to another place or bonding", "film's_change": {"furthest_move": "O by 1.05 Å", "move_over_0.5_Å": "6 O and 5 In", "bonds_broken": "6 In–O", "bonds_made": "7 In–O"}, "atoms_within_3.5_Å_xyz": "In 0.65 1.25 -1.60; In 0.94 -0.37 1.88; O -0.06 -0.71 -2.18; O -1.03 0.54 2.09; O 0.68 -2.20 0.92; In -0.53 -2.40 -0.73; O -2.39 -1.30 -0.71; In -2.82 0.04 1.08; O 0.73 2.93 -0.42; O -1.44 1.77 -2.06; O 1.35 1.68 2.46; O 2.80 0.94 -1.78; In -2.16 -0.14 -2.70", "formation_energy_eV": {"r²SCAN": 2.83, "HSE06": 2.95, "DD-PBE0": 3.52, "HISS": 4.12, "HSE06, relaxed": 3.02}, "of_which_the_images'_correction_in_r²SCAN_eV": 0.21, "a_lower_form_one_hop_away": {"hop": "the vacancy moves", "barrier_in_r²SCAN_eV": 0.35, "formation_energy_eV": {"r²SCAN": 2.18, "HSE06": 2.25, "DD-PBE0": 2.82, "HISS": 3.3, "HSE06, relaxed": 2.33}}}, {"charge": "+1", "starting_structures": "3, of which 3 gave electrons to the conduction band", "no_form": "r²SCAN found none here, and the hybrids weren't tried."}, {"charge": "0", "starting_structures": "35, of which 4 gave electrons to the conduction band", "trapped_electrons": {"of_the_highest_filled_level": "In with 5 O has 16% (and gains 0.52 e), In with 5 O has 14% (and gains 0.44 e), In with 5 O has 5% (and gains 0.17 e)", "closest_of_those_metals": "In–In at 3.12 Å, against 3.34 in the perfect film"}, "film's_change": {"furthest_move": "In by 0.69 Å", "move_over_0.5_Å": "1 In", "bonds_made": "1 In–O"}, "atoms_within_3.5_Å_xyz": "In 0.88 -0.22 1.50; In 0.70 1.15 -1.41; In -0.11 -2.00 -0.86; O -1.10 0.55 2.27; O -2.24 -1.19 -0.79; O 0.61 -2.42 1.08; O -0.08 -0.78 -2.64; In -2.76 0.08 1.01; O -1.42 1.76 -1.99; O 0.81 3.04 -0.48; O 1.31 1.72 2.46", "trapped_electrons'_Kohn–Sham_level_eV": {"r²SCAN": -0.22, "HSE06": -0.63, "DD-PBE0": -1.21, "HISS": -1.04, "HSE06, relaxed": -0.87}, "formation_energy_eV": {"r²SCAN": 3.76, "HSE06": 3.66, "DD-PBE0": 3.67, "HISS": 4.3, "HSE06, relaxed": 3.63}}], "level_(+2/0)_from_the_conduction_edge_eV": {"r²SCAN": 0.47, "HSE06": 0.35, "DD-PBE0": 0.07, "HISS": 0.09, "HSE06, relaxed": 0.31}, "that_level_with_the_lower_forms_one_hop_away_eV": {"r²SCAN": 0.79, "HSE06": 0.71, "DD-PBE0": 0.43, "HISS": 0.5, "HSE06, relaxed": 0.65}, "stable_charge_at_the_conduction_edge,_before_any_hop": {"r²SCAN": "+2", "HSE06": "+2", "DD-PBE0": "+2", "HISS": "+2", "HSE06, relaxed": "+2"}, "those_methods_agree_on_it": true, "notes": ["At charge 0, in r²SCAN, the highest filled level lies over the conduction edge or within 0.3 eV of it, so in a larger cell the band may take its electrons.", "At charge 0, r²SCAN's search found a way under 0.2 eV high on which it gives electrons to the conduction band."], "note_on_the_runs": "A run of rough relaxations has up to four, with the time of all and the steps of the longest.", "run_times": ["rough r²SCAN relaxations of a search, in our DFT code, 35 runs (179 to 180 atoms): 52 to 895 s each on 8 vCPUs (AMD EPYC).", "relaxations with a learned potential, and not DFT, 2 runs (179 atoms): 8 to 9 s each on one shared H100.", "r²SCAN relaxation and single point, in our DFT code, 2 runs (179 atoms): 296 to 394 s each on 8 vCPUs (AMD EPYC).", "single points in HSE06, DD-PBE0, HISS, with the search for lower states, in our DFT code, 3 runs (179 to 180 atoms): 39 to 46 s each on one H200.", "HSE06 relaxation and single point, in our DFT code, 2 runs (179 atoms): 26 to 27 s each on one H200.", "the molecule O₂ in each method, in our DFT code (2 atoms): 53 s on one H200.", "r²SCAN force constants by finite differences, in our DFT code (180 atoms): 331 s on 8 vCPUs (AMD EPYC).", "r²SCAN relaxation and single point, in our DFT code (180 atoms): 17 s on one H200.", "HSE06 relaxation and single point, in our DFT code (180 atoms): 21 s on one H100.", "single points in r²SCAN, HSE06, DD-PBE0, HISS, with the search for lower states, in our DFT code (180 atoms): 144 s on one H200.", "single points in HSE06, with the search for lower states, in our DFT code (180 atoms): 45 s on one H200."]}